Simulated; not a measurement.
{"formula": "Zr6Ru7Al16", "space_group": "Fm-3m", "property": "magnetic ground state among collinear orders", "method": {"name": "r²SCAN", "program": "dft", "known_error": "On metals with no moment on V to Ni or in an f shell in our tests, it told rightly whether a magnet has a net moment or is an antiferromagnet in 4 of 7, gave moments to 7 of 18 that have no magnetic order, and made weak magnets' moments several times too large. Its competing phases and elements may have used one too. Put on one zero, their energies agreed within 0.13 meV per atom in nine of ten, but about one magnetic run in fifty ended in another state."}, "notes": ["The moments are spins alone, and a site's is that within a sphere whose radius is about 0.4 of its atom's shortest bond.", "A label such as Ru2 counts that element's sites, in the structure's order."], "caution": "Some of these results are doubtful; see the notes after them.", "structure": {"cell": {"a": 12.293}, "sites": [["Zr", "24e", 0.2943, 0, 0], ["Ru", "4a", 0, 0, 0], ["Ru", "24d", 0, 0.25, 0.25], ["Al", "32f", 0.1194, 0.1194, 0.1194], ["Al", "32f", 0.3353, 0.3353, 0.3353]], "relaxed_in": "r²SCAN", "starting_structure": "a calculated one from the Materials Project"}, "values": {"magnetic_order": "antiferromagnetic", "kind_of_order_is_decided_in_this_method": true, "net_moment_μB_per_formula_unit": 0.0, "site_moments_μB": {"Zr": [0.2, -0.2, 0.17, -0.17], "Ru2": [0.1, -0.1, 0.0]}, "list_of_orders": [{"order": "the ground state's order (spins opposed in none of the Zr–Zr pairs at 5.07 Å and 2/3 at 5.10 Å)", "energy_meV_per_magnetic_atom": -3.1}, {"order": "no moments", "energy_meV_per_magnetic_atom": 0}]}, "ground_state": {"method": "r²SCAN", "program": "dft", "energy_above_hull_meV_per_atom": 23}, "notes_on_the_results": {"notes": ["By their coarse meshes of k-points, the list's energies can be several meV off.", "Spins are parallel out to 5.06 Å, and opposed in 2/3 of the Zr–Zr pairs at 5.12 Å and in 2/3 at 6.24 Å. The spins form (100) layers 1.1 to 2.5 Å apart, three up and three down. Only some starts reach its moments, and DFT often gives such a metal moments that the real one lacks, so this one's may not be real.", "This is the lowest state found from 11 collinear starts. The list's distances and energies, per Zr, are from rougher runs with fewer k-points, on the structure relaxed from parallel spins. With the two compared states relaxed and with the full k-points, this state lies 4.5 meV per Zr below the state without moments.", "In its magnetic order, a distortion strains the crystal by up to 0.4% and shifts atoms by up to 0.03 Å, which is averaged out in the structure that is given."]}}